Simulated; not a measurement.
{"formula": "EuTaO4", "space_group": "P2/c", "property": "lattice thermal conductivity", "of": {"temperature_K": 600}, "method": {"name": "the phonons' Boltzmann equation with three-phonon, four-phonon and isotope scattering but none by spins, and wave-like tunnelling between branches, on forces from r²SCAN", "program": "The DFT code, phono3py 4.13 and FourPhonon 1.3, with our own scripts for the force constants", "known_error": "In our test of r²SCAN near 300 K on 44 crystals that are bonded in three dimensions, it lay typically 13% above single crystals' measured values and 50% above polycrystals', and one in ten was off by a factor of 2. None of those was a metal or a magnet, or held hydrogen."}, "notes": ["The crystal is taken as perfectly ordered, and any mixing of its elements on one kind of site, as in a solid solution, would usually lower the conductivity, and greatly if their masses differ widely.", "The conductivity is a mean over directions, for the perfect lattice as it is at 0 K, whether or not that survives to this temperature.", "The force constants were fitted to the forces in 118 randomly displaced supercells, with Born charges found by perturbation theory with PBEsol+U, on the crystal as relaxed in that, with a U of 8.8 eV on Eu.", "The forces are those of the antiferromagnetic state that was calculated, at 0 K. Heat that the spins carry is left out, and so is their scattering of phonons. That scattering would lower the lattice's part, above all where the spins are disordered. In our test at 300 K, MnF₂, MnO and MnTe, and NiO and Fe₂O₃ with a U, came out at 0.7 to 1.4 times their measured conductivities, but Cr₂O₃ at 3.4 times.", "The strongest bonds set the cubic forces' share, which says little of a loosely held atom.", "The carriers' medians are weighted by the heat that each mode carries, and that of the free path needn't be the product of the other two. These medians follow whichever modes still carry the heat, so more scattering can raise them.", "Branches are counted from the lowest at each wavevector.", "The phonons' mesh has 729 wavevectors, and a listed mode's share of the heat is that of all its equivalent wavevectors together. The modes nearest Γ also stand for the longer waves that the mesh misses, so their shares, and those of the lowest frequencies, depend on the mesh.", "Tunnelling between branches is in the conductivity, and is left out of the shares of the heat and of the medians.", "The heat capacity and the diffusivity too are the vibrations' alone.", "Wavevectors q are in the reciprocal axes of the conventional cell.", "The values leave out spin–orbit coupling.", "The remaining notes are on the crystal's structure and ground state.", "r²SCAN puts Eu's filled 4f levels too high, which narrows the gap of a compound of divalent Eu or closes it, and its volume can be 5% too small. It also binds trivalent Eu too weakly, by about 0.6 eV for each Eu atom beyond its usual error, in our test against measurement.", "Beside the open 4f shell of trivalent Ce, Eu or Yb, the gap in r²SCAN usually opens at the 4f levels, and was 4 to 8 times too narrow in our tests on five oxides.", "With spin–orbit coupling a gap in r²SCAN is usually too narrow, so it needn't be nearer the real one than the gap without.", "r²SCAN can choose the wrong magnetic order, or give one to a crystal that really has none."], "caution": "The crystal's structure or ground state is in some doubt; see the notes after the results.", "values": {"conductivity_W_per_m_K": 3.8, "conductivity_by_axis_W_per_m_K": {"a": 4.1, "b": 3.0, "c": 4.3}, "principal_conductivities_W_per_m_K": [3.0, 3.9, 4.5], "isotopically_pure_conductivity_W_per_m_K": 3.8, "conductivity_in_100_nm_grains_W_per_m_K": 3.0, "conductivity_by_axis_within_one_100_nm_grain_W_per_m_K": {"a": 3.2, "b": 2.4, "c": 3.4}, "frequency_below_which_heat_is_carried_in_100_nm_grains_cm-1": {"50%": 81, "90%": 407}, "percent_of_heat_by_the_lowest_three_branches_in_100_nm_grains": 61, "lattice_thermal_diffusivity_mm2_per_s": 1.3, "isochoric_heat_capacity_MJ_per_m3_K": 3.03, "heat_carriers": {"median_free_path_nm": 14, "median_speed_km_per_s": 2.7, "median_lifetime_ps": 4.7, "percent_of_heat_capacity_that_carries_half_the_heat": 1.1}, "frequency_below_which_heat_is_carried_cm-1": {"50%": 65, "90%": 345}, "percent_of_heat_by_frequency_cm-1": {"0 to 100": 70, "100 to 200": 15, "200 to 300": 3, "300 to 400": 4, "400 to 500": 3, "500 to 600": 2, "over 600": 3}, "percent_of_heat_by_branch": {"1": 19, "2": 27, "3": 24, "4": 2, "5": 3, "6": 2, "7 to 36": 23}, "modes_that_carry_the_most_heat": [{"branch": 3, "at": "q = (1/9, 0, 0)", "equivalent_wavevectors": 2, "frequency_cm-1": 42, "speed_km_per_s": 5.8, "lifetime_ps": 31, "percent_of_heat": 4.4}, {"branch": 3, "at": "q = (0, 0, 1/9)", "equivalent_wavevectors": 2, "frequency_cm-1": 41, "speed_km_per_s": 5.7, "lifetime_ps": 27, "percent_of_heat": 3.6}, {"branch": 2, "at": "q = (1/9, 0, −1/9)", "equivalent_wavevectors": 2, "frequency_cm-1": 30, "speed_km_per_s": 2.9, "lifetime_ps": 56, "percent_of_heat": 1.9}, {"branch": 3, "at": "q = (0, 1/9, 1/9)", "equivalent_wavevectors": 4, "frequency_cm-1": 50, "speed_km_per_s": 5.1, "lifetime_ps": 8.8, "percent_of_heat": 1.6}, {"branch": 2, "at": "q = (0, 1/9, 0)", "equivalent_wavevectors": 2, "frequency_cm-1": 20, "speed_km_per_s": 3.0, "lifetime_ps": 45, "percent_of_heat": 1.6}, {"branch": 2, "at": "q = (0, 1/9, 1/9)", "equivalent_wavevectors": 4, "frequency_cm-1": 30, "speed_km_per_s": 3.1, "lifetime_ps": 21, "percent_of_heat": 1.4}, {"branch": 3, "at": "q = (0, 1/9, 0)", "equivalent_wavevectors": 2, "frequency_cm-1": 31, "speed_km_per_s": 4.6, "lifetime_ps": 16, "percent_of_heat": 1.3}, {"branch": 2, "at": "q = (0, 0, 1/9)", "equivalent_wavevectors": 2, "frequency_cm-1": 20, "speed_km_per_s": 2.9, "lifetime_ps": 39, "percent_of_heat": 1.3}], "heat_capacity_weighted_anharmonic_linewidth_percent_of_frequency": 3.9, "cubic_forces_at_classical_thermal_displacements_percent_of_harmonic": 21, "four_phonon_percent_of_heat_carrying_phonons_scattering": 8, "tunnelling_percent_of_conductivity": 12}, "structure": {"cell": {"a": 5.193, "b": 5.51, "c": 5.362, "beta": 96.54}, "sites": [["Eu", "2e", 0, 0.2358, 0.25], ["Ta", "2f", 0.5, 0.6925, 0.25], ["O", "4g", 0.2563, 0.0855, 0.6035], ["O", "4g", 0.2722, 0.4391, 0.9913]], "relaxed_in": "r²SCAN", "starting_structure": "a calculated one from the Materials Project"}, "ground_state": {"method": "r²SCAN", "program": "dft", "energy_above_hull_meV_per_atom": 0, "magnetic_order": "antiferromagnetic", "kind_of_order_is_decided_in_this_method": false}, "notes_on_the_results": {"notes": ["The direction of the lowest principal value lies along b.", "The conductivity would be 8% higher without four-phonon scattering, and unchanged in the relaxation-time approximation.", "Our own correction for the longest sound waves, which phono3py's mesh samples poorly, gives 11% of the conductivity.", "The grains' walls are taken to scatter every phonon. The conductivity in grains includes 0.46 W/(m K) of tunnelling, which was calculated again with the walls' scattering added to the modes' widths. The values by axis within one grain include tunnelling.", "Tunnelling isn't calculated again for the mean values without four-phonon scattering and with one isotope of each element, but is held at 0.46 W/(m K).", "By the fitted force constants, the lowest optical mode at Γ is 110 cm⁻¹, with 54% of its kinetic energy on Ta and 43% on Eu; and the lowest mode of the waves that double the cell, at q = (0, 1/2, 0), is 71 cm⁻¹, with 55% of its kinetic energy on Ta and 35% on Eu. A mode can be low because its atoms are heavy, so these shares needn't show which atom is held most loosely.", "A separate calculation of its harmonic spectrum, by frozen waves, found no imaginary mode at its own wavevectors.", "The remaining notes are on the crystal's structure and ground state.", "Its Eu has a moment of about 6 μB, which marks it as trivalent, or nearly so. The real trivalent ion has no moment in its ground state, since its orbital moment, which is left out here, cancels its spin. r²SCAN also puts its one empty majority-spin 4f level at or just above the Fermi level, which closes any real gap or makes it far too narrow.", "The magnetic order is undecided, since the lowest states are too close to rank with confidence.", "The gap depends on the order: in r²SCAN and on the same k-points, another state, with a net moment of 6.0 μB per formula unit, has a gap that is 0.19 eV narrower."]}, "run_times": {"this_property": ["Drawing of randomly displaced supercells: 2 s on 4 vCPUs (AMD EPYC).", "r²SCAN single point, 122 runs (spin-polarised): from 12 s (36 atoms, 18 k-points) to 49 s (60 atoms, 18 k-points) on 16 vCPUs (AMD EPYC), summing to 60 min.", "PBEsol+U single point, 5 runs (12 atoms, spin-polarised): from 13 s (36 k-points, light settings) to 60 s (280 k-points) on 4 vCPUs (AMD EPYC), summing to 2.1 min.", "PBEsol+U search for the lowest filling of the orbitals, 2 runs (12 atoms, 3×3×3 k-mesh, spin-polarised, light settings): 12 to 64 s each on 4 vCPUs (AMD EPYC).", "PBEsol+U relaxation (12 atoms, 60 k-points, spin-polarised, 6 steps): 40 s on 4 vCPUs (AMD EPYC).", "PBEsol+U single point with band energies, 2 runs (12 atoms, 280 k-points, spin-polarised): 19 s (bands at 19 k-points) and 27 s (bands at 147 k-points) on 16 vCPUs (AMD EPYC).", "PBEsol+U DFPT permittivity and Born charges with their ground state (12 atoms, 96 k-points, 384-point k-mesh for the field's response in a reduced basis, 1,280-point k-mesh for the sum of the electric susceptibility, spin-polarised): 4.7 min on 16 vCPUs (AMD EPYC).", "phono3py and FourPhonon, phonon Boltzmann transport with three-phonon scattering and randomly sampled four-phonon processes, after a fit of force constants to given forces (12 atoms, 729 three-phonon q-points): 8.7 min on 16 vCPUs (AMD EPYC).", "Together these used 20 vCPU-hours."]}}